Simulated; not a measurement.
{"material": "amorphous Co₇₃Nb₁₆Si₁₁", "nominal_atomic_percent": {"Co": 73.0, "Nb": 16.0, "Si": 11.0}, "how_its_cells_were_made": "The learned potential PET-OMat-S 1.0 cooled 4 melts of about 100 atoms (starting temperature 1900 to 2200 K) at 21 to 24 K/ps, with its pressure corrected to DFT's, to 45% of their starting temperature, and then to 300 K in a few ps. VASP, in r²SCAN at one k-point, with collinear spin from a ferromagnetic start, then relaxed each glass's atoms and volume at 0 K. So fast a quench leaves more disorder than a real glass has, and the composition may really crystallise or unmix.", "cell": "Number 1 of 4. One cell's values scatter about the glass's.", "atoms_in_the_cell": {"Co": 72, "Nb": 16, "Si": 11}, "structure": {"method": "A learned potential's quench, relaxed in r²SCAN by VASP.", "cubic_cell_side_angstrom": 10.602, "positions_angstrom": {"Co": [[2.69, 4.06, 3.8], [0.8, 7.15, 0.99], [9.06, 8.54, 4.89], [3.79, 1.69, 3.58], [8.66, 5.47, 7.85], [3.01, 8.9, 5.13], [7.39, 7.49, 8.34], [6.57, 2.06, 0.59], [1.09, 5.64, 3.28], [9.37, 3.01, 0.85], [0.93, 1.49, 6.64], [5.76, 9.03, 8.84], [6.63, 10.13, 0.21], [7.85, 2.2, 5.5], [3.01, 6.91, 10.44], [8.51, 1.0, 10.16], [8.04, 8.61, 2.51], [7.67, 10.51, 4.11], [5.98, 9.64, 2.54], [0.56, 9.68, 5.65], [2.44, 5.19, 1.43], [9.84, 0.02, 7.39], [9.64, 6.54, 9.79], [7.39, 5.62, 9.87], [0.9, 3.24, 2.42], [3.53, 8.24, 8.61], [5.07, 5.74, 0.62], [9.13, 2.04, 3.17], [5.2, 6.63, 9.12], [8.0, 6.33, 3.75], [5.09, 10.17, 4.71], [1.85, 1.04, 9.63], [4.33, 5.77, 2.85], [10.5, 5.02, 1.12], [3.43, 10.01, 2.86], [1.02, 8.01, 4.23], [5.86, 5.96, 4.69], [9.91, 10.02, 3.26], [4.61, 3.57, 7.87], [7.0, 7.79, 0.11], [3.37, 1.48, 7.74], [6.67, 8.31, 4.41], [2.96, 0.48, 5.56], [2.94, 2.83, 5.72], [4.17, 4.88, 5.99], [1.47, 3.15, 0.12], [8.59, 6.45, 1.31], [9.63, 3.37, 7.24], [8.0, 3.26, 9.45], [8.14, 0.37, 1.77], [4.56, 10.11, 7.13], [6.29, 7.0, 2.25], [9.4, 4.58, 3.1], [4.67, 0.64, 1.14], [3.95, 10.45, 9.6], [5.03, 3.75, 4.06], [2.04, 9.35, 0.11], [2.98, 6.53, 4.66], [1.78, 5.04, 5.89], [6.07, 5.49, 7.3], [4.56, 8.02, 3.57], [8.09, 4.75, 5.73], [10.36, 1.94, 9.09], [3.87, 2.29, 9.96], [1.78, 7.5, 6.66], [1.29, 5.5, 9.9], [0.47, 5.74, 7.75], [8.19, 1.42, 7.69], [3.02, 5.95, 8.0], [10.59, 10.11, 9.44], [2.65, 7.57, 2.34], [1.13, 7.79, 9.16]], "Nb": [[10.15, 6.18, 5.41], [4.89, 7.69, 6.44], [4.61, 8.5, 0.71], [7.2, 9.82, 6.49], [9.79, 8.12, 7.54], [6.01, 1.17, 8.81], [1.28, 1.03, 3.84], [7.14, 4.33, 1.54], [0.03, 0.92, 1.11], [4.26, 3.38, 1.6], [1.95, 9.89, 7.72], [9.58, 8.87, 0.53], [1.77, 3.45, 8.02], [6.24, 1.62, 3.04], [0.07, 3.35, 5.0], [5.38, 1.78, 5.94]], "Si": [[10.06, 4.22, 9.45], [7.4, 3.75, 3.97], [5.78, 3.83, 9.85], [7.63, 7.01, 6.12], [3.42, 4.57, 9.87], [7.06, 3.42, 7.37], [8.09, 9.72, 8.96], [9.97, 7.32, 2.91], [1.2, 9.35, 2.27], [2.56, 1.32, 1.41], [9.56, 0.76, 5.22]]}}, "density": {"method": "The volume that VASP's r²SCAN gave after the learned potential's quench.", "known_error": "Against 31 measured amorphous metals it was 3% high on average, and its root-mean-square error in a change was 9%.", "g_per_cm3": 8.42}}